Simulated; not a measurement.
{"material": "amorphous Al₉₅Hf₅ oxide", "nominal_atomic_percent": {"Al": 37.62, "Hf": 1.98, "O": 60.4}, "how_its_cells_were_made": "The learned potential PET-MAD-S 1.6 cooled 6 melts of about 101 atoms (starting temperature 3000 to 3400 K) at 66 to 76 K/ps, with its pressure corrected to DFT's, to 45% of their starting temperature, and then to 300 K in a few ps. VASP, in r²SCAN+rVV10 without spin, then relaxed each glass's atoms and volume at 0 K. Springs kept the hot anions from pairing. So fast a quench leaves more disorder than a real glass has, and the composition may really crystallise or unmix.", "cell": "Number 2 of 6. One cell's values scatter about the glass's.", "atoms_in_the_cell": {"Al": 38, "Hf": 2, "O": 61}, "structure": {"method": "A learned potential's quench, last relaxed in r²SCAN+rVV10 by our DFT code.", "cubic_cell_side_angstrom": 10.39, "positions_angstrom": {"Al": [[7.62, 6.66, 9.29], [9.27, 9.15, 8.9], [0.34, 0.48, 2.85], [4.19, 6.41, 1.39], [3.73, 8.87, 6.28], [4.49, 5.65, 9.21], [6.82, 3.47, 3.18], [5.51, 0.9, 2.15], [0.5, 8.65, 5.02], [8.24, 9.01, 1.12], [5.42, 0.66, 7.94], [0.53, 2.39, 7.39], [1.45, 5.61, 4.87], [5.88, 0.13, 4.92], [8.93, 10.38, 5.8], [9.62, 3.16, 4.44], [8.43, 1.28, 9.05], [7.34, 6.21, 2.39], [1.01, 9.46, 0.53], [1.82, 5.32, 8.03], [0.66, 2.2, 10.39], [5.86, 4.44, 7.35], [8.71, 4.05, 0.58], [1.78, 0.82, 5.27], [3.64, 0.87, 9.97], [8.49, 1.43, 1.8], [7.67, 5.22, 5.63], [1.5, 7.45, 2.41], [7.15, 2.42, 6.47], [0.88, 4.39, 2.23], [1.41, 9.59, 7.57], [0.04, 6.66, 0.1], [3.48, 3.29, 0.8], [3.58, 2.86, 7.25], [5.66, 8.9, 0.13], [7.72, 8.09, 4.09], [10.07, 6.75, 7.24], [2.92, 8.12, 9.56]], "Hf": [[4.74, 6.03, 4.33], [3.45, 2.82, 3.91]], "O": [[8.71, 7.57, 8.24], [4.48, 1.8, 1.0], [6.93, 1.89, 2.48], [1.68, 7.63, 0.39], [8.69, 5.67, 10.3], [7.43, 0.95, 5.44], [4.11, 7.43, 5.46], [1.01, 7.19, 4.15], [9.64, 2.14, 3.0], [0.46, 0.8, 1.0], [3.11, 6.73, 2.66], [7.28, 6.31, 4.18], [2.79, 9.81, 0.07], [4.82, 1.08, 3.79], [8.98, 0.01, 7.57], [9.7, 8.29, 0.29], [5.61, 6.38, 2.33], [0.45, 4.38, 3.96], [3.01, 6.42, 8.75], [0.06, 3.66, 0.84], [9.13, 5.93, 6.08], [7.57, 4.0, 7.13], [10.06, 2.15, 8.91], [1.84, 3.56, 7.73], [0.49, 6.03, 1.75], [2.39, 2.35, 10.18], [6.96, 1.56, 8.08], [8.24, 2.37, 0.25], [3.01, 8.88, 7.92], [6.31, 9.03, 4.26], [6.18, 5.78, 8.72], [7.07, 7.9, 0.01], [5.17, 10.12, 9.4], [5.86, 5.41, 5.91], [7.74, 4.51, 2.02], [1.26, 5.91, 6.53], [8.16, 7.73, 2.39], [0.62, 9.57, 9.12], [8.89, 10.22, 2.29], [5.38, 2.77, 6.45], [2.52, 3.7, 2.21], [0.42, 8.35, 6.78], [3.95, 1.53, 8.35], [6.12, 9.8, 1.52], [5.17, 3.9, 3.44], [4.45, 7.55, 0.03], [3.08, 4.82, 4.69], [2.3, 9.51, 5.44], [0.4, 6.03, 8.85], [1.06, 9.19, 2.39], [8.97, 8.72, 5.08], [1.32, 0.86, 7.04], [2.91, 2.21, 5.71], [7.87, 3.65, 4.61], [4.15, 4.89, 0.41], [0.1, 0.11, 4.75], [8.28, 10.2, 10.01], [4.28, 4.28, 8.11], [9.87, 2.49, 6.01], [5.04, 10.13, 6.45], [1.89, 1.4, 3.56]]}}, "density": {"method": "The volume that VASP's r²SCAN+rVV10 gave after the learned potential's quench.", "known_error": "It was 4% from the measured density (root mean square) in 45 oxide glasses and dense films.", "g_per_cm3": 3.49}, "thermal_conductivity": {"method": "Calculated by the harmonic theory of Allen and Feldman, in r²SCAN+rVV10 without spin, by our plane-wave PAW DFT code. That relaxed the cell's atoms again at its volume, to 0.003 eV/Å, and found its force constants by perturbation theory, at 500 eV and Γ. They were interpolated to 4×4×4 wavevectors, with the long-ranged forces of the Born charges. A mode's diffusivity sums its couplings to the others by the heat flux, and we gave that sum's delta function a Gaussian's standard deviation of 1.5 meV, which is four spacings of the lower half of the modes. The modes have Bose–Einstein statistics, and the structure is frozen at every temperature. Anharmonicity, the long free paths of sound waves, any electrons' heat and a film's interfaces are left out.", "known_error": "It usually reads low, and it failed its check on films. For about 55 bulk oxide glasses at room temperature, it gave a median 0.8 of the measured value, and 0.65 to 1.1 for eight in ten. About a quarter of those were measured as diffusivities, which we multiplied by our own heat capacities. For 19 oxide and nitride films the median was 0.8 too, but that range was 0.5 to 1.6, and it predicted the changes between one laboratory's films no better than assuming none. In–Zn and In–Ga–Zn oxides read 0.45 to 0.75, and no oxide of Hf or Zr could be checked. Other temperatures are nearly unchecked, and the cold values can be much lower still, as Si₃N₄'s was at 100 K.", "at_300_k_w_per_m_k": 1.4, "along_x_y_and_z_at_300_k_w_per_m_k": [1.29, 1.47, 1.44], "by_temperature_w_per_m_k": {"100 K": 0.517, "150 K": 0.837, "200 K": 1.09, "250 K": 1.27, "300 K": 1.4, "400 K": 1.58, "500 K": 1.68, "600 K": 1.74}}, "dielectric_response": {"method": "Perturbation theory in r²SCAN+rVV10 by our DFT code, on a shifted 2×2×2 mesh, with the ions' part from the harmonic modes at Γ. One soft mode can dominate that part in a cell.", "known_error": "These weren't themselves checked against measurements. In 356 oxide cells both constants were a median 2% above those of a method in VASP, whose static constant erred by about 25% against measured oxides. That one was 1.6 to 1.8 times too high for five of nine films with much La or Zr, and only 0.4 to 0.6 of the four highest measured constants, those of Nb₂O₅, SrTa₂O₆, LaLuO₃ and a bismuth borate.", "electronic_dielectric_constant": 2.85, "static_dielectric_constant": 8.54, "mean_born_charges_e": {"Al": 2.77, "Hf": 4.5, "O": -1.87}}, "run_times": ["r²SCAN+rVV10 relaxation, perturbation theory with a field and Allen–Feldman sums in our DFT code (101 atoms): 367 s on 16 vCPUs (AMD EPYC)."]}